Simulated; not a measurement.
{"material": "amorphous SiO₂/largely crystalline HfO₂ with an oxide layer of 75% Sn and 25% Sc", "family": "dipole layers between amorphous silica and largely crystalline hafnia", "design": {"dopant": "Sc", "codopant": "Sn", "share": 75}, "added_cations_1e14_per_cm2": {"Sc": 1.81, "Sn": 5.44}, "method": "Learned potentials made this structure. NEP89 quenched the two films, and PET-MAD relaxed them, and then, with every mass set to 25 u, melted the middle of the stack at 5000 K, held it at 3200 K for 4.5 ps, cooled it to 1400 K in 9 ps and then to 100 K, and relaxed it. r²SCAN at 500 eV (PAW, Γ point, dipole correction) then relaxed it for up to 12 steps, towards 0.12 eV/Å. Atoms tagged 0 stayed where the potentials put them, and those tagged 2 moved as one body. The undoped stacks' and crystalline oxides' values were calculated beforehand in the DFT code, with the same PAW files. A threshold shift is the vacuum step of a blank, which is the same stack with a layer of HfO₂, less this stack's.", "check_against_measurements": "This method missed its check: for six elements, differences between mean shifts were 0.32 V off, where 0.25 was allowed and predicting no change gives 0.44. That supports a large change's direction, and not its size. The other quantities are unchecked. Measured with Sc alone, in other stacks: −0.05 V for a whole film of its oxide, with fixed charge taken out (Adachi et al., ECS Transactions 11(4), 157, 2007). No measured shift was compared for Sn.", "limits": "There is no silicon channel, gate metal or fixed charge, and the layer was put at the interface by hand. The potentials have no explicit long-range electrostatics. PET-MAD's energies favour large dipoles more than r²SCAN's do, so it probably exaggerates differences between layers. The slab's free faces can set its gap. The melt's height is fixed by an assumed volume for each oxide, which the added thickness mostly repeats.", "note": "This is one small glass. Its step scatters from glass to glass by 0.6 to 1.2 V, depending on the layer, so only the mean of many is a prediction. A state's shares are as the DFT code divides it among the atoms, and another division would give other shares.", "zero_of_the_shifts": "The blank only adds HfO₂ to HfO₂, which should shift nothing, yet its vacuum step lies 0.26 ± 0.05 V from that of the stack with no layer, for an unknown cause. So the zero of these shifts is unsure by about that much, and those from the blank were mostly more negative than the measured ones. This layer's mean shift is negative from the blank and positive from the stack with no layer, so the calculation doesn't show which way it moves a threshold.", "threshold_shift_of_all_cells_V": {"mean": -0.063, "standard_error": 0.071, "cells": 120, "mean_from_the_stack_with_no_layer": 0.221}, "r2SCAN": {"vacuum_step_hafnia_less_silica_eV": -0.813, "slab_gap_eV": 2.804, "highest_filled_state_shares": {"O": 0.95, "Si": 0.01, "Hf": 0.01, "Sn": 0.01, "Sc": 0.03}, "lowest_empty_state_shares": {"O": 0.56, "Si": 0.02, "Hf": 0.05, "Sn": 0.33, "Sc": 0.04}, "threshold_shift_V": -0.155, "largest_force_left_eV_per_angstrom": 0.092, "dopants": {"Sc": {"effective_coordination_number": 4.87, "oxygen_bond_angstrom": 2.083, "share_of_its_oxygens_on_Si": 0.3, "share_of_its_oxygens_on_Hf": 0.4}, "Sn": {"effective_coordination_number": 4.82, "oxygen_bond_angstrom": 2.023, "share_of_its_oxygens_on_Si": 0.35, "share_of_its_oxygens_on_Hf": 0.54}}, "Si_O_Si_bridges": 45, "oxygens_on_one_Si": 7, "O_O_bonds": 0}, "structure_from_the_learned_potentials": {"cell_angstrom": [10.5, 10.5, 29.0], "elements": "O O O Si O O Si O O Si Si Si O O Si Si O Si O Si O Si Si Si O O Si O Si O O O Si Si O O Si O O Si O O Si O O O O O O O O O O Si O Si Si O O Si O O O O O O O O Si O O O O Hf Hf O O O O O O O O Hf Hf O O Hf O O O Hf O O O O Hf Hf O O O O Hf O Hf O O O Hf O Hf Hf O O O O O Hf Hf Hf O O O Hf Hf O O Hf O Hf O O O Hf O Hf O O O O Hf O Hf O Sn O Sn Sn O O O Sn O Sc O Sn O O O O O O O O O Sc Sn", "tags": "01101111001111000100001000001101110101111011110100001100111001111000101021211221222121121211111111222211122221221211122112212211122222112112221111111111111111111111111", "positions_angstrom": [[9.99, 1.163, 5.262], [5.847, 1.966, 9.99], [3.665, 9.66, 14.598], [6.334, 0.602, 7.052], [10.139, 8.424, 9.248], [9.33, 4.836, 11.581], [6.315, 2.266, 11.544], [0.786, 9.649, 11.241], [8.33, 4.993, 7.754], [7.31, 4.896, 9.018], [0.292, 1.611, 9.165], [4.552, 8.586, 9.807], [7.201, 0.809, 11.469], [0.196, 2.845, 10.223], [10.016, 8.405, 7.642], [2.273, 7.023, 6.872], [2.165, 5.665, 5.974], [7.499, 5.136, 11.878], [5.89, 4.426, 8.338], [10.462, 2.546, 6.051], [2.137, 4.033, 8.043], [7.879, 7.685, 5.828], [2.531, 5.342, 12.22], [8.198, 4.75, 6.137], [9.816, 9.944, 7.142], [5.176, 10.099, 6.5], [4.969, 8.501, 6.722], [7.59, 0.715, 6.033], [4.061, 3.045, 13.552], [7.254, 5.818, 10.339], [8.616, 7.689, 7.266], [4.728, 3.916, 14.678], [9.784, 4.173, 10.14], [9.907, 9.553, 10.397], [2.608, 6.528, 8.397], [8.324, 3.677, 9.606], [9.007, 10.452, 5.816], [1.122, 5.856, 12.792], [2.531, 5.141, 10.598], [6.475, 0.439, 9.936], [2.957, 0.262, 12.092], [3.49, 7.952, 6.277], [5.038, 6.962, 12.221], [8.697, 9.136, 11.374], [9.68, 0.503, 9.648], [2.895, 3.846, 12.775], [8.546, 9.016, 5.065], [6.656, 8.836, 16.557], [6.987, 0.029, 8.417], [0.841, 7.789, 6.921], [8.214, 6.169, 5.295], [1.482, 3.083, 5.69], [4.816, 7.257, 10.644], [2.811, 0.218, 13.734], [6.249, 7.796, 5.984], [5.566, 3.624, 6.939], [1.873, 5.24, 9.132], [5.921, 5.598, 12.433], [1.746, 0.92, 9.567], [2.477, 4.132, 6.458], [10.492, 2.224, 7.634], [7.202, 3.515, 11.936], [5.501, 9.768, 10.371], [3.057, 9.193, 9.941], [5.52, 1.992, 16.598], [5.664, 2.043, 7.252], [4.088, 3.887, 6.311], [4.992, 8.235, 8.31], [2.172, 10.304, 10.72], [6.736, 4.058, 5.891], [0.237, 5.265, 9.352], [9.41, 3.754, 5.707], [3.542, 0.384, 21.921], [9.092, 0.364, 19.785], [2.13, 5.641, 22.406], [7.708, 0.421, 18.36], [2.341, 9.252, 20.24], [8.75, 2.142, 23.886], [8.752, 9.138, 23.887], [2.882, 5.613, 20.17], [1.015, 0.392, 22.121], [6.266, 3.893, 22.121], [0.693, 9.142, 23.933], [6.632, 5.66, 18.382], [10.046, 0.391, 23.513], [2.489, 7.862, 18.068], [4.879, 9.077, 20.076], [2.131, 9.141, 22.407], [8.402, 8.409, 14.396], [8.751, 5.643, 23.888], [7.963, 7.444, 18.288], [9.153, 3.902, 19.768], [7.643, 2.163, 20.291], [5.277, 0.285, 18.411], [5.364, 4.15, 18.757], [10.196, 8.429, 16.952], [3.556, 7.514, 19.701], [6.343, 2.074, 18.694], [8.794, 7.386, 21.929], [3.501, 9.139, 23.879], [8.794, 0.387, 21.93], [0.692, 2.142, 23.934], [8.989, 4.058, 16.375], [10.194, 8.968, 19.786], [1.088, 2.191, 18.437], [6.267, 0.394, 22.121], [3.541, 3.888, 21.923], [1.013, 3.891, 22.118], [4.794, 7.391, 23.508], [7.569, 5.607, 20.207], [7.382, 9.142, 22.414], [2.129, 2.142, 22.406], [7.669, 9.145, 20.291], [5.94, 2.142, 23.935], [5.292, 7.112, 18.638], [7.446, 5.706, 16.499], [7.475, 3.497, 15.114], [4.794, 0.39, 23.507], [10.046, 3.891, 23.512], [8.614, 7.609, 16.183], [2.308, 2.163, 20.217], [1.016, 7.39, 22.12], [6.267, 7.393, 22.123], [3.669, 3.766, 19.777], [4.794, 3.891, 23.507], [5.941, 5.641, 23.935], [0.116, 0.417, 18.306], [6.412, 9.111, 18.629], [9.728, 5.896, 15.509], [7.381, 2.142, 22.413], [3.499, 2.139, 23.877], [3.501, 5.642, 23.878], [0.694, 5.64, 23.933], [10.046, 7.39, 23.512], [3.397, 1.712, 14.355], [9.117, 7.3, 19.927], [3.543, 7.387, 21.922], [8.876, 0.92, 13.917], [10.148, 5.658, 19.864], [8.791, 3.89, 21.93], [7.381, 5.642, 22.415], [5.94, 9.144, 23.934], [3.79, 0.3, 19.813], [6.444, 10.498, 14.243], [5.488, 8.76, 14.851], [1.234, 0.227, 14.071], [1.064, 9.164, 18.244], [7.974, 9.831, 13.08], [4.878, 2.07, 20.09], [10.281, 3.528, 14.583], [5.303, 6.834, 15.109], [0.024, 1.54, 14.931], [2.936, 3.213, 17.955], [7.299, 1.572, 15.387], [5.051, 2.273, 12.52], [9.991, 5.235, 13.602], [5.732, 8.286, 12.857], [7.82, 3.742, 18.165], [9.094, 1.91, 16.323], [10.377, 3.757, 17.962], [1.478, 1.952, 16.292], [2.707, 0.51, 18.02], [3.56, 6.489, 12.71], [10.162, 2.168, 20.0], [8.046, 5.69, 13.359], [6.259, 5.214, 14.694], [3.519, 1.832, 16.569]]}, "structure_after_r2SCAN": {"cell_angstrom": [10.5, 10.5, 29.0], "elements": "O O O Si O O Si O O Si Si Si O O Si Si O Si O Si O Si Si Si O O Si O Si O O O Si Si O O Si O O Si O O Si O O O O O O O O O O Si O Si Si O O Si O O O O O O O O Si O O O O Hf Hf O O O O O O O O Hf Hf O O Hf O O O Hf O O O O Hf Hf O O O O Hf O Hf O O O Hf O Hf Hf O O O O O Hf Hf Hf O O O Hf Hf O O Hf O Hf O O O Hf O Hf O O O O Hf O Hf O Sn O Sn Sn O O O Sn O Sc O Sn O O O O O O O O O Sc Sn", "tags": "01101111001111000100001000001101110101111011110100001100111001111000101021211221222121121211111111222211122221221211122112212211122222112112221111111111111111111111111", "positions_angstrom": [[9.99, 1.163, 5.262], [5.743, 1.95, 9.939], [3.546, 9.648, 14.514], [6.334, 0.602, 7.052], [10.132, 8.417, 9.24], [9.28, 4.81, 11.552], [6.218, 2.281, 11.481], [0.746, 9.645, 11.209], [8.33, 4.993, 7.754], [7.31, 4.896, 9.018], [0.272, 1.609, 9.154], [4.501, 8.568, 9.788], [7.119, 0.827, 11.425], [0.183, 2.836, 10.222], [10.016, 8.405, 7.642], [2.273, 7.023, 6.872], [2.165, 5.665, 5.974], [7.43, 5.133, 11.835], [5.89, 4.426, 8.338], [10.462, 2.546, 6.051], [2.137, 4.033, 8.043], [7.879, 7.685, 5.828], [2.443, 5.352, 12.184], [8.198, 4.75, 6.137], [9.816, 9.944, 7.142], [5.176, 10.099, 6.5], [4.969, 8.501, 6.722], [7.59, 0.715, 6.033], [3.937, 3.058, 13.483], [7.244, 5.846, 10.311], [8.616, 7.689, 7.266], [4.568, 3.921, 14.635], [9.769, 4.161, 10.124], [9.867, 9.558, 10.366], [2.608, 6.528, 8.397], [8.308, 3.666, 9.586], [9.007, 10.452, 5.816], [1.031, 5.916, 12.69], [2.517, 5.127, 10.572], [6.401, 0.436, 9.909], [2.93, 0.252, 12.008], [3.49, 7.952, 6.277], [4.957, 6.931, 12.174], [8.623, 9.151, 11.294], [9.653, 0.51, 9.625], [2.742, 3.846, 12.743], [8.546, 9.016, 5.065], [6.542, 8.849, 16.398], [6.987, 0.029, 8.417], [0.841, 7.789, 6.921], [8.214, 6.169, 5.295], [1.482, 3.083, 5.69], [4.733, 7.221, 10.598], [2.713, 0.208, 13.635], [6.249, 7.796, 5.984], [5.566, 3.624, 6.939], [1.857, 5.242, 9.118], [5.835, 5.562, 12.36], [1.72, 0.907, 9.518], [2.477, 4.132, 6.458], [10.492, 2.224, 7.634], [7.13, 3.515, 11.852], [5.44, 9.758, 10.353], [3.0, 9.165, 9.876], [5.407, 1.981, 16.457], [5.664, 2.043, 7.252], [4.088, 3.887, 6.311], [4.992, 8.235, 8.31], [2.128, 10.283, 10.659], [6.736, 4.058, 5.891], [0.221, 5.256, 9.338], [9.41, 3.754, 5.707], [3.399, 0.395, 21.724], [8.956, 0.381, 19.589], [1.986, 5.652, 22.209], [7.591, 0.448, 18.15], [2.197, 9.26, 20.026], [8.607, 2.153, 23.689], [8.609, 9.149, 23.69], [2.743, 5.621, 19.972], [0.871, 0.402, 21.924], [6.122, 3.904, 21.924], [0.549, 9.153, 23.736], [6.51, 5.666, 18.202], [9.903, 0.402, 23.316], [2.365, 7.861, 17.869], [4.732, 9.074, 19.888], [1.987, 9.152, 22.209], [8.324, 8.41, 14.253], [8.608, 5.654, 23.691], [7.839, 7.442, 18.101], [9.024, 3.916, 19.596], [7.513, 2.168, 20.101], [5.162, 0.296, 18.263], [5.234, 4.169, 18.582], [10.087, 8.464, 16.786], [3.426, 7.504, 19.496], [6.205, 2.098, 18.531], [8.65, 7.396, 21.732], [3.357, 9.15, 23.682], [8.651, 0.398, 21.733], [0.549, 2.153, 23.737], [8.875, 4.054, 16.225], [10.061, 8.975, 19.606], [0.951, 2.204, 18.253], [6.123, 0.404, 21.924], [3.398, 3.899, 21.726], [0.87, 3.902, 21.921], [4.65, 7.402, 23.311], [7.439, 5.622, 20.018], [7.239, 9.153, 22.217], [1.985, 2.153, 22.209], [7.535, 9.16, 20.092], [5.797, 2.152, 23.737], [5.167, 7.109, 18.46], [7.344, 5.702, 16.324], [7.337, 3.468, 14.985], [4.65, 0.401, 23.309], [9.903, 3.902, 23.315], [8.522, 7.608, 16.037], [2.168, 2.179, 20.016], [0.872, 7.401, 21.923], [6.124, 7.404, 21.926], [3.538, 3.781, 19.59], [4.65, 3.902, 23.31], [5.797, 5.652, 23.738], [0.0, 0.425, 18.133], [6.272, 9.113, 18.461], [9.663, 5.903, 15.409], [7.237, 2.153, 22.216], [3.356, 2.15, 23.68], [3.358, 5.653, 23.681], [0.55, 5.651, 23.736], [9.903, 7.401, 23.315], [3.306, 1.696, 14.243], [8.99, 7.308, 19.747], [3.4, 7.398, 21.724], [8.778, 0.909, 13.807], [10.023, 5.672, 19.702], [8.648, 3.9, 21.733], [7.238, 5.653, 22.218], [5.797, 9.154, 23.737], [3.659, 0.31, 19.633], [6.324, 10.499, 14.12], [5.361, 8.759, 14.738], [1.132, 0.244, 13.923], [0.953, 9.175, 18.092], [7.86, 9.84, 12.982], [4.736, 2.089, 19.911], [10.164, 3.532, 14.427], [5.186, 6.83, 14.981], [-0.081, 1.553, 14.784], [2.808, 3.241, 17.765], [7.197, 1.54, 15.299], [4.946, 2.336, 12.438], [9.923, 5.269, 13.516], [5.653, 8.268, 12.768], [7.69, 3.749, 17.991], [9.004, 1.921, 16.187], [10.25, 3.786, 17.799], [1.359, 1.981, 16.122], [2.596, 0.516, 17.826], [3.486, 6.476, 12.684], [10.026, 2.18, 19.811], [7.968, 5.71, 13.293], [6.136, 5.192, 14.602], [3.404, 1.85, 16.422]]}, "run_times": ["melt and quench of 2 cells with the learned potential PET-MAD, 64 runs (167 atoms): 2,119 to 5,516 s each on 4 vCPUs (AMD EPYC, Intel Xeon).", "r²SCAN relaxation, 127 runs (167 atoms): 116 to 1,240 s each on 16 vCPUs (AMD EPYC, Intel Xeon).", "HSE06 single point, 4 runs (167 atoms): 439 to 842 s each on 16 vCPUs (AMD EPYC, Intel Xeon)."]}